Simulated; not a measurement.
{"reaction": "Al(NEt2)3 → Al(NHEt)(NEt2)2 + C2H4", "what": "Loss of an alkene from NEt2 in tris(diethylamido)aluminium, in the gas", "ligands": {"NEt2": "diethylamido", "NHEt": "ethylamido"}, "about": "Each species is calculated as one uncharged molecule in vacuum, in its lowest form found, whatever its form in a real solid, liquid or vapour. Molecules are chosen to fill series, and some have never been made.", "series": ["Loss of an alkene from NEt2 in M(NEt2)3, in the gas", "Loss of an alkene from X in AlX3, in the gas", "Loss of an alkene from NEt2 in Al(NEt2)Z2, in the gas"], "method": {"program": "The DFT code, in Gaussian basis sets, with all electrons and scalar relativity (X2C).", "structures": "Shapes, conformers and spins were searched with the learned potential OrbMol-v2. The lowest few of each spin were then relaxed in PBE0-D3(BJ), which also gave the harmonic vibrations. That used x2c-TZVPPall on C and H, and the energies' basis on other atoms.", "energies": "Single points on those structures, each with a search for lower electronic states, in x2c-TZVPPall (quadruple zeta from K on) with added diffuse functions, and with no counterpoise correction. Open shells are unrestricted, and so is a singlet where that lowers it. Each species has the spin that is lowest in ωB97M-V, which is the main method. ωB97M(2) is a double hybrid.", "CCSD(T)": "On restricted Hartree–Fock orbitals, in x2c-TZVPPall, plus MP2's change on going to x2c-QZVPPall with added diffuse functions. Hf to Hg instead have cc-pwCVTZ-PP and cc-pwCVQZ-PP, with core potentials. The valence is correlated, with any shells just under it, and the rest is frozen. It isn't extrapolated to a complete basis.", "thermal_terms": "An ideal gas at 1 bar, of rigid rotors with PBE0-D3(BJ)'s unscaled harmonic vibrations. The entropy of modes under about 100 cm⁻¹ is damped by Grimme's formula. Only one conformer counts, so entropies and free energies of floppy molecules are rough. All the methods share these terms, and the spin–orbit shift.", "charges_and_bond_orders": "Intrinsic charges and spin populations come from the DFT code's own form of intrinsic atomic orbitals, and bond orders are Wiberg–Mayer indices in similar orbitals.", "spin_orbit_coupling": "Only degenerate radicals' first-order lowering is counted, from their PBE0 orbitals, or for a free atom from the DFT code's built-in PBE atom."}, "check_against_measurements": "This kind of step is unchecked, as the check had no such case. On 16 measured enthalpies of reductive elimination (of H2, CH4, SiH4 or a halogen, mostly from groups 13 and 14), ωB97M-V is off by a mean of 11 kJ/mol (3.7%), and passes the marks that were set beforehand.", "check_of_the_search": "Of 139 random reactions that were searched again, with 2.5 times the effort and other random starts, 0 of 263 species and 2 of 32 saddles came out over 4 kJ/mol lower. The largest fall in a barrier was 41 kJ/mol (13%). The reaction enthalpies moved by a mean of 0.1 kJ/mol (0.04%). That leaves out 1 whose repeat hadn't ended.", "products_less_reactants": {"enthalpy_at_298_K_kJ_per_mol": {"ωB97M-V": 71.1, "PBE0-D3(BJ)": 82.5, "r²SCAN-D4": 74.6, "ωB97M(2)": 73.3, "CCSD(T)": 68.6}, "agreement": "The 5 values agree on its sign. They span 14 kJ/mol, or 20% of ωB97M-V's.", "its_parts_kJ_per_mol": {"ωB97M-V electronic energy": 82.9, "spin–orbit shift": 0.0, "PBE0-D3(BJ) zero-point energy": -16.7, "heating to 298 K": 4.9}, "PBE0-D3(BJ)_entropy_at_298_K_J_per_mol_K": 185, "ωB97M-V_Gibbs_energy_at_1_bar_kJ_per_mol": {"298 K": 16, "500 K": -21, "700 K": -57}, "D3(BJ)_dispersion's_part_of_PBE0's_value_kJ_per_mol": 19.4}, "barrier": {"path": "One step, in the reactant's spin, in which a hydrogen moves from the alkyl group's second carbon to the ligand's donor atom, whose bond to that group breaks. No other mechanism was searched, and one may be faster.", "no_result": "The learned potential OrbMol-v2 found a saddle point, but neither PBE0-D3(BJ) nor ωB97M-V gave one from it that joins these reactants and products. That doesn't show that there is none."}, "species": [{"species": "Al(NEt2)3", "name": "tris(diethylamido)aluminium", "formula": "C12H30AlN3", "spin": "singlet", "starts_relaxed": {"by the learned potential": 48, "by DFT, until clearly higher": 2}, "in_PBE0-D3(BJ)": {"bonds_to_the_centre": [{"ligand": "NEt2", "count": 3, "distances_Å": {"Al–N": 1.786}, "bond_order": 0.85, "relaxed_force_constant_N_per_m": 357, "ligand's_intrinsic_charge_e": -0.37}], "angles_degrees": {"N–Al–N": [115, 119, 126]}, "centre's_charge_e": {"intrinsic": 1.12, "Bader": 2.43}, "dipole_moment_D": 0.24, "highest_filled_level_eV": -5.81, "orbital_gap_eV": 5.57, "zero_point_energy_kJ_per_mol": 1097.0, "entropy_at_298_K_J_per_mol_K": 647, "strongest_harmonic_infrared_bands_[cm⁻¹,km/mol]": [[1204, 264], [1244, 205], [2955, 242], [2965, 246], [3116, 192]], "atoms_Å": "Al 0.000 0.000 0.000; C -2.663 -0.309 -1.726; C -2.823 0.516 -0.466; N -1.564 0.846 0.161; C -1.652 1.972 1.069; C -2.452 1.701 2.336; H -2.055 0.224 -2.462; H -3.637 -0.514 -2.175; H -2.181 -1.266 -1.523; H -3.343 1.452 -0.719; H -3.498 -0.017 0.223; H -0.639 2.272 1.354; H -2.094 2.835 0.547; H -2.464 2.583 2.979; H -2.014 0.872 2.897; H -3.488 1.442 2.109; C 0.936 2.763 -1.319; C 1.746 2.310 -0.121; N 1.510 0.928 0.235; C 2.610 0.325 0.959; C 2.815 0.877 2.363; H 1.154 3.805 -1.560; H 1.175 2.153 -2.195; H -0.136 2.679 -1.131; H 1.548 2.994 0.720; H 2.814 2.431 -0.353; H 2.434 -0.753 1.027; H 3.543 0.451 0.388; H 1.916 0.732 2.968; H 3.037 1.946 2.345; H 3.647 0.373 2.860; C 0.936 -2.660 -2.532; C 1.331 -2.175 -1.144; N 0.218 -1.744 -0.320; C -0.646 -2.828 0.086; C -1.510 -2.486 1.283; H 0.417 -1.870 -3.081; H 0.273 -3.525 -2.483; H 1.819 -2.951 -3.105; H 1.881 -2.978 -0.629; H 2.030 -1.340 -1.249; H -1.298 -3.166 -0.734; H -0.020 -3.696 0.339; H -2.127 -3.340 1.567; H -0.890 -2.214 2.142; H -2.177 -1.648 1.073"}}, {"species": "Al(NHEt)(NEt2)2", "name": "bis(diethylamido)(ethylamido)aluminium", "formula": "C10H26AlN3", "spin": "singlet", "starts_relaxed": {"by the learned potential": 48, "by DFT, until clearly higher": 2}, "in_PBE0-D3(BJ)": {"bonds_to_the_centre": [{"ligand": "NHEt", "count": 1, "distances_Å": {"Al–N": 1.774}, "bond_order": 0.9, "relaxed_force_constant_N_per_m": 375, "ligand's_intrinsic_charge_e": -0.39}, {"ligand": "NEt2", "count": 1, "distances_Å": {"Al–N": 1.793}, "bond_order": 0.81, "relaxed_force_constant_N_per_m": 345, "ligand's_intrinsic_charge_e": -0.38}, {"ligand": "NEt2", "count": 1, "distances_Å": {"Al–N": 1.779}, "bond_order": 0.86, "relaxed_force_constant_N_per_m": 370, "ligand's_intrinsic_charge_e": -0.39}], "angles_degrees": {"N–Al–N": [118, 121]}, "centre's_charge_e": {"intrinsic": 1.15, "Bader": 2.44}, "dipole_moment_D": 0.05, "highest_filled_level_eV": -5.8, "orbital_gap_eV": 5.56, "zero_point_energy_kJ_per_mol": 946.1, "entropy_at_298_K_J_per_mol_K": 613, "strongest_harmonic_infrared_bands_[cm⁻¹,km/mol]": [[1220, 188], [2945, 196], [2956, 151], [3115, 146], [3124, 139]], "atoms_Å": "Al 0.000 0.000 0.000; C 3.188 1.950 -1.136; C 2.594 1.233 0.065; N 1.154 1.340 0.145; H 2.946 3.016 -1.110; H 2.784 1.541 -2.065; H 4.276 1.854 -1.159; H 2.852 0.171 0.012; H 3.069 1.615 0.980; H 0.854 2.296 0.259; C 0.905 -1.792 2.206; C 0.974 -2.527 0.883; N 0.581 -1.683 -0.213; C 0.610 -2.344 -1.491; C 0.242 -1.398 -2.615; H -0.114 -1.442 2.406; H 1.572 -0.924 2.209; H 1.196 -2.436 3.037; H 0.331 -3.422 0.934; H 1.999 -2.904 0.733; H -0.079 -3.206 -1.503; H 1.612 -2.761 -1.683; H 0.944 -0.559 -2.664; H -0.767 -0.994 -2.478; H 0.262 -1.900 -3.583; C -3.450 -0.969 1.277; C -2.743 -0.665 -0.036; N -1.738 0.374 0.061; C -2.260 1.722 0.137; C -2.691 2.292 -1.208; H -2.733 -1.319 2.023; H -3.948 -0.086 1.682; H -4.209 -1.743 1.141; H -2.259 -1.580 -0.390; H -3.492 -0.407 -0.798; H -3.105 1.766 0.836; H -1.496 2.376 0.570; H -3.461 1.674 -1.673; H -1.840 2.337 -1.891; H -3.097 3.300 -1.097"}}, {"species": "C2H4", "name": "ethylene", "formula": "C2H4", "smiles": "C=C", "spin": "singlet"}], "run_times": ["search over shapes, conformers and spins, with the learned potential OrbMol-v2, 3 runs (6 to 46 atoms): 14 to 903 s each on 4 vCPUs (AMD EPYC).", "PBE0-D3(BJ) relaxations and vibrations, in the DFT code, 2 runs (40 to 46 atoms): 444 to 680 s each on 16 vCPUs (AMD EPYC).", "single points in four functionals, with PBE0's charges and bond orders, in the DFT code, 2 runs (40 to 46 atoms): 257 to 278 s each on 16 vCPUs (AMD EPYC).", "PBE0-D3(BJ) relaxations and vibrations, in the DFT code (6 atoms): 10 s on 4 vCPUs (AMD EPYC).", "single points in four functionals, with PBE0's charges and bond orders, in the DFT code (6 atoms): 17 s on 4 vCPUs (AMD EPYC).", "CCSD(T) in a triple-zeta basis, and MP2 in a quadruple-zeta one, in the DFT code, 2 runs (40 to 46 atoms): 68 to 176 s each on one H200.", "CCSD(T) in a triple-zeta basis, and MP2 in a quadruple-zeta one, in the DFT code (6 atoms): 5 s on 4 vCPUs (AMD EPYC).", "search for the saddle point, with the learned potential OrbMol-v2 (46 atoms): 2,826 s on 4 vCPUs (AMD EPYC).", "PBE0-D3(BJ) saddle search and vibrations, in the DFT code (46 atoms): 955 s on 16 vCPUs (AMD EPYC).", "ωB97M-V saddle search, relaxations and vibrations, in the DFT code (46 atoms): 1,093 s on 32 vCPUs (AMD EPYC)."]}